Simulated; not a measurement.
{"formula": "Li2CaNpS4", "space_group": "I-4m2", "property": "effective masses", "method": {"name": "r²SCAN without spin–orbit coupling or phonons, as the bare bands' conductivity masses, averaged over each edge's carriers at 300 K", "program": "The DFT code and BoltzTraP2 26.3.1"}, "notes": ["A carrier's mass is the harmonic mean over directions.", "The distance to the next band is the least at one k-point, among the states within 0.1 eV of the edge.", "The masses are averaged over magnetic domains.", "The moments are held in their order, which a real crystal may have lost at 300 K. Another order, even of nearly the same energy, can halve or double a heavy mass.", "Values are capped at 50 mₑ. A heavier mass is only rough, and the interpolation's noise can make it far too light.", "In reality an actinide's 5f bands are much changed by spin–orbit coupling and by correlation, which are left out, so the figures for any edge that is made of them are only a rough guide.", "The remaining notes are on the crystal's structure and ground state.", "A partly filled 5f shell has several states in r²SCAN, and a calculation can end in one that is up to 0.1 eV per atom above the lowest, with another gap and another ranking of the magnetic orders.", "The ground state's moments on neptunium are the spins alone, without the orbital moments that spin–orbit coupling brings. The real moments on neptunium, and their order, may be quite different, or they may vanish.", "r²SCAN puts the filled 5f levels of neptunium too high and the empty ones too low, so the real gap may be much wider than r²SCAN's.", "r²SCAN can choose the wrong magnetic order, or give one to a crystal that really has none."], "caution": "Some of these results are doubtful; see the notes after them.", "structure": {"cell": {"a": 5.477, "c": 11.217}, "sites": [["Li", "2a", 0, 0, 0], ["Li", "2c", 0, 0.5, 0.25], ["Ca", "2b", 0, 0, 0.5], ["Np", "2d", 0, 0.5, 0.75], ["S", "4e", 0, 0, 0.2484], ["S", "4f", 0, 0.5, 0.5151]], "relaxed_in": "r²SCAN", "starting_structure": "a calculated one from the Alexandria database"}, "values": {"electron_mass_mₑ": 6.3, "electron_masses_by_direction_mₑ": {"in the ab plane": 4.3, "along c": "over 50"}, "electron_density_of_states_mass_mₑ": 9.2, "effective_density_of_conduction_states_at_300_K_per_cm3": 7e+20, "distance_to_the_next_conduction_band_of_its_spin_eV": 0.04, "hole_mass_mₑ": 4.1, "hole_masses_by_direction_mₑ": {"in the ab plane": 3.1, "along c": 11}, "hole_density_of_states_mass_mₑ": 4.3, "effective_density_of_valence_states_at_300_K_per_cm3": 2.2e+20, "distance_to_the_next_valence_band_of_its_spin_eV": 0.11}, "ground_state": {"method": "r²SCAN", "program": "dft", "energy_above_hull_meV_per_atom": 16, "magnetic_order": "antiferromagnetic"}, "notes_on_the_results": {"notes": ["Electrons: 4.35 mₑ in the ab plane and 78 along c, with a harmonic mean of 6.34. Their density-of-states mass, with all bands and valleys, is 9.21 mₑ. At the edge's own wavevector, the next band of its spin lies 0.07 eV higher. Among the states within 0.1 eV of the edge, that vertical distance falls to about 0.04 eV.", "HSE06 puts a band edge in another valley, so the masses may differ from these.", "The gap of these bands, 1.26 eV, is well under HSE06's, 2.35, so their edges may be other states than the real ones, or have other shapes.", "The magnetic cell is twice as large as the crystal's primitive cell. That folds the bands, so the next band can be the same one, brought from another wavevector.", "The remaining notes are on the crystal's structure and ground state.", "In its magnetic order, a distortion shifts atoms by up to 0.07 Å, which is averaged out in the structure that is given."], "on_the_method": {"known_error": "We have no test on magnets or on bands as narrow as its electrons' and holes', whose masses depend strongly on the functional, and whose real carriers often hop as small polarons."}}, "run_times": {"this_property": ["r²SCAN single point with band energies, 5 runs (16 atoms, 120 k-points, spin-polarised): from 1.9 min (bands at 5 k-points) to 5.1 min (bands at 301 k-points) on 16 vCPUs (Intel Xeon), summing to 18 min.", "BoltzTraP2, band interpolation and Boltzmann transport (16 atoms, 14 bands, 323 irreducible k-points): 12 s on 4 vCPUs (AMD EPYC).", "Together these used 4.7 vCPU-hours."]}}